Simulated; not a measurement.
{"formula": "DyNiZn", "space_group": "P-62m", "property": "relaxed structure and formation energy", "method": {"name": "r²SCAN", "program": "our DFT code", "known_error": "On compounds of trivalent lanthanides with 4f in the core in our tests, it missed measured volumes by 1.5% and five formation enthalpies by 0.1 eV per atom on average. Its competing phases and elements may have used one too. Put on one zero, their energies agreed within 0.13 meV per atom in nine of ten, but about one magnetic run in fifty ended in another state."}, "notes": ["A learned potential took the relaxation's first steps, and DFT finished it. No distortion of lower symmetry was looked for, except any that an order of spins or orbitals brings, so the crystal may be unstable against one.", "The hull is built from a list of measured and predicted phases of these elements, in the same method. Most of those were relaxed by a learned potential and then loosely by DFT, which in a few left the potential's cell as it was.", "The states at the Fermi level are averaged over about 0.1 eV.", "A label such as Ni1 counts that element's sites, in the structure's order.", "Our list of phases has no other structure of this formula, so none was compared.", "Dy is calculated as trivalent, with its 4f electrons held in the core, so their moment and levels are left out. Its PAW file is pslibrary's, regenerated with an added f projector that was set by agreement with VASP.", "Holding 4f in the core leaves false steps in formation energy from one lanthanide to the next. The energy above the hull mostly cancels these steps. A frozen 4f shell overstates the lanthanides' contraction. In our r²SCAN tests against measured cells, insulators' volumes were typically 2% too large with Pr or Nd and 1 to 2% too small with Dy to Tm, against 0.5% too large with Y, La or Lu."], "structure": {"cell": {"a": 6.966, "c": 3.715}, "sites": [["Dy", "3f", 0.4103, 0, 0], ["Ni", "1a", 0, 0, 0], ["Ni", "2d", "1/3", "2/3", 0.5], ["Zn", "3g", 0.7594, 0, 0.5]], "relaxed_in": "r²SCAN", "before_relaxation": {"source": "a calculated one from the Materials Project", "space_group": "P-62m", "cell": {"a": 6.948, "c": 3.741}, "sites": [["Dy", "3f", 0.4091, 0, 0], ["Ni", "1a", 0, 0, 0], ["Ni", "2d", "1/3", "2/3", 0.5], ["Zn", "3g", 0.759, 0, 0.5]]}}, "values": {"formation_energy_eV_per_atom": -0.459, "energy_above_hull_meV_per_atom": 1, "band_gap_eV": 0.0, "states_at_fermi_level_per_eV_per_atom": 0.7, "unenhanced_sommerfeld_coefficient_mJ_per_K2_per_mol_of_atoms": 1.66, "density_g_per_cm3": 9.14, "volume_Å3_per_atom": 17.35, "magnetic_order_without_4f_moments": "none", "dimensions_of_bonding": 3, "is_polar": false, "nearest_neighbours_Å": {"Ni–Zn": 2.5, "Dy–Ni": 2.81}, "neighbours": {"Dy": "5 Ni (4 at 2.81 and 1 at 2.86 Å), 6 Zn (2 at 3.06 and 4 at 3.10 Å) and 6 Dy (4 at 3.65 and 2 at 3.72 Å)", "Ni1": "6 Zn at 2.50 Å and 3 Dy at 2.86 Å", "Ni2": "3 Zn at 2.70 Å and 6 Dy at 2.81 Å", "Zn": "4 Ni (2 at 2.50 and 2 at 2.70 Å), 2 Zn at 2.90 Å and 6 Dy (2 at 3.06 and 4 at 3.10 Å)"}, "shortest_distances_of_other_pairs_Å": {"Ni–Ni": 3.72}, "lowest_mixture_of_other_formulas": [{"formula": "Dy2Ni2Zn", "space_group": "Immm", "share_of_atoms": 0.556, "formation_energy_eV_per_atom": -0.472, "structure_is_by_analogy": true}, {"formula": "DyNiZn2", "space_group": "Cmcm", "share_of_atoms": 0.444, "formation_energy_eV_per_atom": -0.445, "structure_is_from": "OQMD"}], "energy_above_that_mixture_meV_per_atom": 1}, "notes_on_the_results": {"notes": ["The formation energy is relative to hcp Dy (taken without spin, though weak 5d moments would lower it by about 20 meV per atom), ferromagnetic fcc Ni and hcp Zn.", "The relaxed crystal is itself among the listed phases, one from the Materials Project, and the Materials Project or the COD lists a sample in its space group.", "No lower state came from starting with parallel or opposed spins."]}, "run_times": {"relaxation_and_ground_state": ["Our DFT code, r²SCAN single point, 9 runs (9 atoms): from 8 s (250 k-points, light settings) to 25 s (250 k-points, spin-polarised, light settings) on 4 vCPUs (AMD EPYC), summing to 2.8 min.", "Our DFT code, r²SCAN single point (18 atoms, 5×5×5 k-mesh, spin-polarised, light settings): 10 s on 16 vCPUs (AMD EPYC).", "Our DFT code, r²SCAN relaxation (9 atoms, 270 k-points, 5 steps): 25 s on 4 vCPUs (AMD EPYC).", "Our DFT code, r²SCAN single point with band energies (9 atoms, 396 k-points, bands at 148 k-points): 15 s on 16 vCPUs (AMD EPYC).", "Together these used 20 vCPU-minutes."]}}